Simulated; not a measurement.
{"material": "Al0.75Sc0.25N with La on 12.5% of the cation sites, stress-free", "series": ["Al0.75Sc0.25N with 6 X on cation sites, in a cell of 48 formula units, stress-free: the element X changes", "Al0.75Sc0.25N with n La on cation sites, in a cell of 48 formula units, stress-free: the number n changes", "Wurtzites with 6 La on cation sites, in a cell of 48 formula units, stress-free: the host changes"], "method": "Plane-wave PAW DFT in our DFT code, with static nuclei, in a neutral periodic cell of 48 formula units, Al30Sc12La6N48. Structures were searched with the learned potential PET-MAD, which also proposed the steps, and relaxed on r²SCAN+rVV10's forces at the k-point (¼, ¼, ¼). Values in r²SCAN, PBEsol and LDA are each relaxed again in that functional, on its own lattice, and HSE06's are single points on the r²SCAN+rVV10 structures. Energies, gaps and charges are taken on four k-points that include Γ, after a search for lower electronic states, which also tries spin in the main method, and in the others if the gap is narrow. A gap is between the last filled and the first empty level there, a defect's included. The smooth cutoff is centred at 570 eV, or 510 eV in HSE06. The cell's size and c/a are free, and it keeps its hexagonal shape. The cations are in one fixed quasi-random arrangement. Coordinations are Hoppe's effective ones, with their weighted bond lengths. The dopants' and vacancies' sites aren't searched again in the reversed state, so it can differ in energy. Uniform reversal is a climbing elastic band on which the columns of atoms along c are held in step. The atoms are otherwise free. A barrier is its top over the starting state. That top wasn't tested for a second unstable direction, so a lower way may lie beside it. The polarisation is half the charge that a reversal moves along c, by Berry phases. Those phases, and the images' and the reversed state's energies, are at (¼, ¼, ¼). The steepest slope is the field along c at which the band's own path would run downhill throughout. Nothing is relaxed in a field, so it only estimates the intrinsic coercive field. Real films switch by nuclei and moving walls, at lower fields. The free path holds no atoms, and its barrier depends on the cell's size. It was searched with PET-MAD, on which its way between the saddles rests. The other methods have only the saddle that is highest in the main one.", "known_errors": ["The checks against measurements give mean differences, for r²SCAN+rVV10 unless another method is named. Our marks were set beforehand. A value's is in brackets, and changes between compositions or stresses have to be within 50% of their size, with 80% going the right way.", "The polarisation, against the remanent one of AlScN, AlBN, AlYN, AlGdN, GaScN and ZnMgO films: 7% off on 15 values (mark 10%); the changes are 37% off; 6 of 6 go the right way. This met our marks.", "The steepest slope of a uniform reversal's energy against its polarisation, in stress-free cells, against alloy films' coercive fields: 4.0 times as large on 9 values (mark 50%). This missed our marks. In clamped AlScN it's 6 times. Films switch by nuclei and moving walls.", "That slope's relative changes, against those of coercive fields: the changes are 39% off; 12 of 14 go the right way. This met our marks.", "Barriers have no measured values. Other dopants weren't checked, nor the effects of vacancies.", "VASP's r²SCAN+rVV10 differs by 1% on 6 barriers (of 228 meV per formula unit on average).", "In undoped crystals, on 24 barriers (of 409 meV per formula unit on average), the differences from the RPA are 3% for r²SCAN+rVV10, 4% for r²SCAN, 8% for PBEsol, 4% for LDA and 2% for HSE06.", "The free path is searched twice, the second time harder, and the lower sound one is kept. ", "Our DFT code warns that the Berry phases' mesh is coarse, but 2×2×4 k-points changed 7 polarisations by 0.2% at most.", "Another quasi-random arrangement of the dopants changed 12 uniform barriers by 4% on average, and 19 meV per formula unit at most."], "starting_state": {"r²SCAN+rVV10": {"a_A": 3.333, "c_A": 5.13, "c_over_a": 1.539, "mean_u": 0.3941, "least_and_most_buckling_of_a_column_A": [0.28, 0.71], "volume_per_cation_site_A3": 24.67, "by_element": {"Al": {"coordination": 3.9, "bond_A": 1.918, "bader_charge_e": 2.48}, "La": {"coordination": 4.2, "bond_A": 2.344, "bader_charge_e": 1.81}, "Sc": {"coordination": 3.9, "bond_A": 2.101, "bader_charge_e": 1.88}, "N": {"coordination": 3.5, "bond_A": 1.962, "bader_charge_e": -2.25}}}, "gap_eV": {"r²SCAN+rVV10": 2.74, "HSE06": 3.53}}, "uniform_reversal": {"by the layered hexagonal structure": {"motion": "Each buckled layer flattens, and buckles the other way.", "barrier_meV_per_formula_unit": {"r²SCAN+rVV10": 169.5, "r²SCAN": 176.2, "PBEsol": 128.4, "LDA": 125.4, "HSE06": 167.1}, "polarisation_uC_per_cm2": {"r²SCAN+rVV10": 107.0, "r²SCAN": 107.0, "PBEsol": 105.4, "LDA": 106.7}, "steepest_slope_as_a_field_there_and_back_MV_per_cm": {"r²SCAN+rVV10": [21.4, 25.8], "r²SCAN": [23.3, 26.7], "PBEsol": [17.2, 21.4], "LDA": [17.2, 21.3]}, "reversed_state's_energy_meV_per_formula_unit": {"r²SCAN+rVV10": 17.7, "r²SCAN": 16.5, "PBEsol": 15.4, "LDA": 17.6}, "r²SCAN+rVV10": {"anions'_mean_travel_against_the_cations_A": 1.1, "effective_charge_of_an_anion_over_that_travel_e": -2.99, "images": {"charge_switched_uC_per_cm2": [0.0, 5.2, 13.0, 26.7, 48.2, 81.5, 132.2, 155.9, 175.9, 191.6, 202.0, 209.1, 213.9], "energy_meV_per_formula_unit": [0.0, 9.1, 34.5, 76.4, 124.4, 157.5, 169.1, 160.4, 133.0, 92.1, 53.5, 25.7, 17.7], "largest_force_left_eV_per_A": 0.07}}, "top": {"r²SCAN+rVV10": {"a_A": 3.528, "c_A": 4.444, "c_over_a": 1.26, "mean_u": 0.5234, "least_and_most_buckling_of_a_column_A": [-0.14, -0.04], "volume_per_cation_site_A3": 23.96, "by_element": {"Al": {"coordination": 4.1, "bond_A": 1.962, "bader_charge_e": 2.49}, "La": {"coordination": 4.7, "bond_A": 2.37, "bader_charge_e": 1.78}, "Sc": {"coordination": 4.6, "bond_A": 2.126, "bader_charge_e": 1.88}, "N": {"coordination": 3.9, "bond_A": 2.011, "bader_charge_e": -2.25}}}, "gap_eV": {"r²SCAN+rVV10": 1.97, "HSE06": 2.7}}}}, "lowest_free_path_found": {"search": "PET-MAD relaxed 10 paths, towards 1 reversed state. The one that was kept, by its r²SCAN+rVV10 top, began as the route by the layered hexagonal structure, taken as a moving front. It has 14 high summits in PET-MAD, of which r²SCAN+rVV10 refined 1.", "barrier_meV_per_formula_unit": {"r²SCAN+rVV10": 42.9, "r²SCAN": 39.7, "PBEsol": 40.8, "LDA": 43.5, "HSE06": 38.3}, "PET-MAD": {"deepest_well_on_the_way_under_both_polar_states_meV_per_formula_unit": 4}, "r²SCAN+rVV10": {"barrier_eV_per_cell": 2.06, "barrier_over_the_lowest_uniform_one": 0.25, "columns_at_the_top": {"under a fifth of the way": 7, "on their way": 1, "over four fifths of the way": 16}}, "top": {"r²SCAN+rVV10": {"a_A": 3.353, "c_A": 5.146, "c_over_a": 1.534, "mean_u": 0.5427, "least_and_most_buckling_of_a_column_A": [-0.71, 0.7], "volume_per_cation_site_A3": 25.05, "by_element": {"Al": {"coordination": 3.9, "bond_A": 1.914, "bader_charge_e": 2.48}, "La": {"coordination": 4.4, "bond_A": 2.368, "bader_charge_e": 1.82}, "Sc": {"coordination": 3.9, "bond_A": 2.095, "bader_charge_e": 1.88}, "N": {"coordination": 3.4, "bond_A": 1.956, "bader_charge_e": -2.25}}}, "gap_eV": {"r²SCAN+rVV10": 2.77, "HSE06": 3.58}}}, "changes": {"from": "AlN with Sc on 25% of the cation sites, stress-free", "the barrier to uniform reversal by the layered hexagonal structure, in meV per formula unit": {"r²SCAN+rVV10": 52.1, "r²SCAN": 49.4, "PBEsol": 43.0, "LDA": 45.6, "HSE06": 51.8, "methods_agree_on_the_sign": "yes"}, "the barrier on the lowest free path found, in meV per formula unit": {"r²SCAN+rVV10": -32.3, "r²SCAN": -33.5, "PBEsol": -30.6, "LDA": -29.9, "HSE06": -34.0, "methods_agree_on_the_sign": "yes"}, "the polarisation that reverses by the layered hexagonal structure, in μC/cm²": {"r²SCAN+rVV10": -9.9, "r²SCAN": -10.3, "PBEsol": -10.2, "LDA": -9.9, "methods_agree_on_the_sign": "yes"}}, "r²SCAN+rVV10_structure_at_the_top_by_the_layered_hexagonal_structure": {"cell_A": [[10.585, 0.0, 0.0], [0.0, 12.223, 0.0], [0.0, 0.0, 8.889]], "fractional_positions": {"Al": "0.9920 0.9890 0.9670; 0.1593 0.2075 0.9787; 0.9871 0.1408 0.2155; 0.1887 0.4251 0.1992; 0.9859 0.9889 0.4689; 0.9935 0.1391 0.7211; 0.0134 0.4926 0.9871; 0.1544 0.9205 0.2261; 0.0263 0.4983 0.4537; 0.1635 0.7541 0.4733; 0.9991 0.6664 0.7268; 0.1537 0.9159 0.7099; 0.3405 0.1642 0.2074; 0.5049 0.4127 0.2222; 0.5094 0.2466 0.4627; 0.3504 0.5168 0.9731; 0.4962 0.7653 0.9600; 0.4984 0.9278 0.2206; 0.4888 0.7681 0.4681; 0.5004 0.9232 0.7110; 0.8474 0.2301 0.9785; 0.6674 0.1653 0.2243; 0.6627 0.0078 0.4652; 0.8411 0.2206 0.4590; 0.6702 0.1594 0.7121; 0.8124 0.7644 0.9563; 0.8183 0.9297 0.2048; 0.6341 0.5179 0.4638; 0.6485 0.6810 0.7120; 0.8229 0.9264 0.7278", "La": "0.1566 0.2514 0.4599; 0.1769 0.4098 0.7333; 0.9795 0.6745 0.2190; 0.8389 0.3997 0.7080; 0.6955 0.5037 0.9669; 0.8269 0.7558 0.4747", "Sc": "0.1547 0.7549 0.9621; 0.3238 0.9889 0.9730; 0.5077 0.2521 0.9763; 0.3301 0.9959 0.4659; 0.3419 0.1555 0.7277; 0.5061 0.4176 0.7104; 0.3322 0.6827 0.2140; 0.3481 0.5182 0.4590; 0.3345 0.6851 0.7183; 0.6602 0.0072 0.9693; 0.8557 0.3926 0.2401; 0.6410 0.6820 0.2138", "N": "0.9868 0.9853 0.2303; 0.1731 0.2441 0.1930; 0.9861 0.1377 0.4724; 0.1850 0.4409 0.4610; 0.9939 0.9864 0.7313; 0.1501 0.2103 0.7580; 0.9955 0.1419 0.9953; 0.1871 0.4503 0.9953; 0.0221 0.4885 0.2211; 0.1668 0.7682 0.2360; 0.0225 0.6522 0.5047; 0.1438 0.9126 0.4761; 0.0034 0.5156 0.7498; 0.1504 0.7613 0.7279; 0.9731 0.6687 0.9608; 0.1469 0.9202 0.9869; 0.3263 0.0034 0.2284; 0.5029 0.2477 0.2320; 0.3583 0.1638 0.4811; 0.5063 0.4068 0.4698; 0.3267 0.9820 0.7253; 0.5200 0.2450 0.7293; 0.3356 0.1607 0.9801; 0.4970 0.4227 0.9895; 0.3551 0.5051 0.2219; 0.4883 0.7769 0.2310; 0.3298 0.6945 0.4802; 0.5095 0.9228 0.4745; 0.3569 0.5192 0.7354; 0.5053 0.7711 0.7247; 0.3428 0.6796 0.9763; 0.4967 0.9163 0.9845; 0.6594 0.0077 0.2320; 0.8352 0.2203 0.2351; 0.6681 0.1678 0.4728; 0.9113 0.3726 0.4654; 0.6554 0.0043 0.7250; 0.8373 0.2073 0.7333; 0.6807 0.1754 0.9901; 0.8825 0.3827 0.9922; 0.6759 0.4935 0.2580; 0.7926 0.7808 0.2064; 0.6246 0.6708 0.4757; 0.8200 0.9405 0.4914; 0.6603 0.5241 0.6919; 0.8147 0.7607 0.7407; 0.6508 0.6894 0.9691; 0.8314 0.9220 0.9673"}}, "run_times": ["one route's r²SCAN+rVV10 relaxations and elastic bands in our DFT code, with starts and steps from PET-MAD (96 atoms): 1,127 s on 8 vCPUs (AMD EPYC).", "a search for paths with PET-MAD, and its r²SCAN+rVV10 saddles in our DFT code, 2 runs (96 atoms): 2,914 to 5,734 s each on 16 vCPUs (AMD EPYC).", "r²SCAN+rVV10 single points in our DFT code, with a search for lower electronic states and Bader charges (96 atoms): 445 s on 16 vCPUs (AMD EPYC).", "the phases, bands and saddle relaxed again in r²SCAN, in our DFT code, with steps from PET-MAD (96 atoms): 940 s on 8 vCPUs (AMD EPYC).", "r²SCAN single points in our DFT code, with a search for lower electronic states (96 atoms): 204 s on 16 vCPUs (AMD EPYC).", "the phases, bands and saddle relaxed again in PBEsol, in our DFT code, with steps from PET-MAD (96 atoms): 759 s on 8 vCPUs (AMD EPYC).", "PBEsol single points in our DFT code, with a search for lower electronic states (96 atoms): 50 s on 16 vCPUs (AMD EPYC).", "the phases, bands and saddle relaxed again in LDA, in our DFT code, with steps from PET-MAD (96 atoms): 693 s on 8 vCPUs (AMD EPYC).", "LDA single points in our DFT code, with a search for lower electronic states (96 atoms): 39 s on 16 vCPUs (AMD EPYC).", "HSE06 single points in our DFT code, with a search for lower electronic states (96 atoms): 40 s on one H200.", "r²SCAN+rVV10 single points in our DFT code, with a search for lower electronic states and Berry phases (96 atoms): 353 s on 16 vCPUs (AMD EPYC).", "r²SCAN single points in our DFT code, with a search for lower electronic states and Berry phases (96 atoms): 338 s on 16 vCPUs (AMD EPYC).", "PBEsol single points in our DFT code, with a search for lower electronic states and Berry phases (96 atoms): 89 s on 16 vCPUs (AMD EPYC).", "LDA single points in our DFT code, with a search for lower electronic states and Berry phases (96 atoms): 49 s on 16 vCPUs (AMD EPYC)."]}